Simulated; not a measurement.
{"formula": "C4H16Cl2CuN4O8", "space_group": "P-1", "property": "magnetic ground state among collinear orders", "method": {"name": "r²SCAN+U+rVV10 (U = 3 eV on Cu)", "program": "dft", "known_error": "It can choose the wrong order, or give one to a crystal that really has none, and on three antiferromagnets of divalent Cu in our tests, r²SCAN with a U made the strongest coupling 1.3 to 1.9 times the measured one. Its competing phases and elements may have used any of our builds. Put on one zero, their energies agreed within 0.13 meV per atom in nine of ten, but about one magnetic run in fifty ended in another state."}, "notes": ["The moments are spins alone, and a site's is that within a sphere whose radius is about 0.4 of its atom's shortest bond.", "A label such as N1 counts that element's sites, in the structure's order.", "In our tests on ten oxides and oxychlorides of divalent Cu, the gap in r²SCAN with a U missed measured ones by 0.4 eV on average, and was from 1.0 too narrow to 0.4 too wide."], "caution": "Some of these results are doubtful; see the notes after them.", "structure": {"cell": {"a": 5.558, "b": 7.618, "c": 7.814, "alpha": 74.23, "beta": 79.66, "gamma": 75.75}, "sites": [["N", "2i", 0.1003, 0.2482, 0.903], ["N", "2i", 0.1116, 0.9541, 0.245], ["H", "2i", -0.0367, 0.3486, 0.9465], ["H", "2i", -0.0095, 0.0452, 0.3107], ["H", "2i", 0.089, 0.7409, 0.4869], ["H", "2i", 0.1377, 0.4306, 0.6433], ["H", "2i", 0.2609, 0.252, 0.9459], ["H", "2i", 0.2709, 0.6688, 0.298], ["H", "2i", 0.2852, 0.9798, 0.235], ["H", "2i", 0.2955, 0.1954, 0.6604], ["Cu", "1a", 0, 0, 0], ["C", "2i", 0.0999, 0.7598, 0.3426], ["C", "2i", 0.1249, 0.2861, 0.7058], ["O", "2i", 0.2533, 0.3481, 0.2535], ["O", "2i", 0.3463, 0.5754, 0.8429], ["O", "2i", 0.3929, 0.8422, 0.6099], ["O", "2i", 0.4349, 0.8394, 0.9066], ["Cl", "2i", 0.4809, 0.7247, 0.7752]], "relaxed_in": "r²SCAN+U+rVV10 (U = 3 eV on Cu)", "starting_structure": "a measured one from the Crystallography Open Database"}, "values": {"magnetic_order": "ferromagnetic", "kind_of_order_is_decided_in_this_method": false, "net_moment_μB_per_formula_unit": 1.0, "magnetisation_T": 0.038, "site_moments_μB": {"N1": 0.03, "N2": 0.03, "Cu": 0.65}, "list_of_orders": [{"order": "spins opposed in all of the Cu–Cu pairs at 5.56 Å, all at 7.62 Å and none at 7.81 Å", "energy_meV_per_magnetic_atom": -0.1}, {"order": "spins opposed in none of the Cu–Cu pairs at 5.56 Å, all at 7.62 Å and none at 7.81 Å", "energy_meV_per_magnetic_atom": -0.1}, {"order": "spins opposed in all of the Cu–Cu pairs at 5.56 Å, none at 7.62 Å and all at 7.81 Å", "energy_meV_per_magnetic_atom": -0.1}, {"order": "spins opposed in none of the Cu–Cu pairs at 5.56 Å, none at 7.62 Å and all at 7.81 Å", "energy_meV_per_magnetic_atom": -0.1}, {"order": "parallel spins", "energy_meV_per_magnetic_atom": 0}]}, "ground_state": {"method": "r²SCAN+U+rVV10", "program": "dft", "energy_above_hull_meV_per_atom": 599}, "notes_on_the_results": {"notes": ["By their coarse meshes of k-points, the list's energies can be several meV off.", "The lowest orders that were compared lie within 1 meV per magnetic atom of each other, so in this method the crystal would order only below about 10 K, if at all, unless other pairs of spins couple more strongly.", "Its volume ends 8% smaller than in the measured structure from which it began. The calculation leaves out thermal and zero-point expansion.", "The lowest calculated mixture of competing phases rests on the fitted energy of Cu, with which that metal's compounds are usually off by 0.1 eV for each of its atoms, and seldom by over 0.3. Alloys and other metal-rich compounds of Cu are left out in r²SCAN+U+rVV10, and one of them might lower the mixture.", "The magnetic order is undecided, since the lowest states are too close to rank with confidence. One of them has opposed spins and no net moment, and the values are for another.", "No state is clearly lower than this one, of those found from nine collinear starts. The list's distances and energies, per Cu, are from rougher runs with fewer k-points, on the structure relaxed from parallel spins. With the full k-points, and relaxed only where that promised a gain, the best other state lies 0.1 meV per Cu lower. That is so slight that parallel spins are shown by convention. The gap depends on the order: in r²SCAN+U+rVV10 and on the same k-points, another state, with opposed spins and no net moment, has a gap that is 0.06 eV wider. The list leaves out further states, from 0.0 up.", "The electrons with a U may settle in several states, and this is the lowest that a search found in this cell."]}}